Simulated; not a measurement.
{"formula": "Ga3AlO6", "space_group": "P-1", "property": "core-level shift in X-ray photoemission", "of": {"line": "O 1s", "reference": "IrO₂, in space group 136"}, "method": {"name": "r²SCAN without spin–orbit coupling, with a core electron taken out of one atom in a supercell of 80 atoms, and the valence electrons relaxed (ΔSCF). Our own script subtracts the reference crystal's result", "program": "VASP 6.6.1, with our DFT code and pydefect 0.10.1 for a charged supercell's images", "known_error": "In our tests on 16 lines of oxides with a gap, 11 shifts were 0.4 to 1.5 eV above the measured ones, by 1.1 on average, and the others, which were Ti's and those of the narrow-gap Bi₂O₂Se, were up to 0.8 below them."}, "notes": ["The hole leaves the supercell charged. The screening part includes a correction of +0.62 eV for its periodic images, with the electrons' permittivity of 3.5 to 3.6 that our DFT code gives in r²SCAN.", "Counted from the valence band's top, as the known error's measurements of such crystals are too, a shift tells as much of that top as of the atom's charge. Counted from the Fermi level, as most spectra are, the line would lie higher by up to that top's real distance from the conduction band. The top is r²SCAN's, whose error differs between kinds of state, so a small shift between two crystals with unlike tops may be the functional's.", "The sites of O are numbered as the structure lists them, and a value without a site is the mean over its atoms.", "A positive shift is a higher binding energy than the reference's. The initial-state part is from the level's depth in the ground state, and the screening part is positive where the hole is screened less well than in the reference. Satellites, vibrations and surfaces are left out.", "The level's depth is from the crystal's own cell, and the screening part from two runs of the supercell with the same settings, with the hole and without. There the hole's atom is a species of its own, and the others may have softer PAW files.", "The reference was calculated at its measured structure.", "The remaining notes are on the crystal's structure and ground state.", "The gap in r²SCAN is typically 20 to 30% too narrow, by our tests."], "values": {"binding_energy_from_the_valence_band_top_eV": 528.82, "binding_energy_shift_eV": -1.18, "initial_state_part_eV": -3.29, "screening_part_eV": 2.11, "binding_energy_from_the_valence_band_top_by_site_eV": {"O1": 528.97, "O2": 528.89, "O3": 528.57, "O4": 528.58, "O5": 528.92, "O6": 529.0}, "binding_energy_shift_by_site_eV": {"O1": -1.03, "O2": -1.11, "O3": -1.43, "O4": -1.42, "O5": -1.08, "O6": -1.0}, "initial_state_part_by_site_eV": {"O1": -3.0, "O2": -3.21, "O3": -3.54, "O4": -3.53, "O5": -3.32, "O6": -3.14}, "screening_part_by_site_eV": {"O1": 1.97, "O2": 2.1, "O3": 2.11, "O4": 2.11, "O5": 2.24, "O6": 2.14}, "counted_from": "the valence band's top", "reference_counted_from": "the Fermi level"}, "structure": {"cell": {"a": 6.001, "b": 6.244, "c": 6.498, "alpha": 71.31, "beta": 62.51, "gamma": 76.06}, "sites": [["Ga", "2i", 0.0764, 0.3186, 0.1892], ["Ga", "2i", 0.1054, 0.1787, 0.7049], ["Ga", "2i", 0.401, 0.8149, 0.2957], ["Al", "2i", 0.4206, 0.6808, 0.8207], ["O", "2i", 0.0618, 0.6551, 0.0613], ["O", "2i", 0.1294, 0.9929, 0.248], ["O", "2i", 0.2335, 0.3286, 0.3884], ["O", "2i", 0.2851, 0.6709, 0.6145], ["O", "2i", 0.3706, 0.998, 0.7633], ["O", "2i", 0.4497, 0.352, 0.9365]], "relaxed_in": "r²SCAN", "starting_structure": "an ordered model of a disordered alloy, made by putting other elements into a structure from the Materials Project or the Crystallography Open Database and relaxing it with the learned potential PET-OMat"}, "ground_state": {"method": "r²SCAN", "program": "our DFT code", "energy_above_hull_meV_per_atom": 3, "magnetic_order": "none"}, "run_times": {"this_property": ["Our DFT code, r²SCAN DFPT permittivity and Born charges with their ground state (20 atoms, 48 k-points, further k-points of its own for the field's response): 1.7 min on 4 vCPUs (Intel Xeon Platinum 8259CL).", "pydefect, image-charge correction: 2 s on 4 vCPUs (Intel Xeon).", "Its runs, timed or not, include those on its reference."]}}